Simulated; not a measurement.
{"formula": "Cs2PtH6", "space_group": "Fm-3m", "property": "spin–orbit splittings at the band edges", "method": {"name": "r²SCAN with spin–orbit coupling", "program": "dft", "known_error": "In our tests on 11 semiconductors with no atom heavier than tellurium, r²SCAN's split-off energies were typically 5% under the measured ones (in Carrier and Wei, arXiv:cond-mat/0403409), while its gaps are usually too narrow, and its spin splittings have had only one test against measurement (Sakano et al., arXiv:1205.3005)."}, "notes": ["The bands, and so the gap, were made self-consistent with spin–orbit coupling, with no atom moved.", "The crystal has an inversion, which with time reversal keeps every level twofold, so no band's spins are split.", "The remaining notes are on the crystal's structure and ground state.", "The gap in r²SCAN is typically 20 to 30% too narrow, by our tests.", "With spin–orbit coupling a gap in r²SCAN is usually too narrow, so it needn't be nearer the real one than the gap without."], "values": {"r²SCAN_gap_without_the_coupling_eV": 4.25, "r²SCAN_gap_with_the_coupling_eV": 4.12, "valence_top_at": "X", "conduction_bottom_at": "X", "valence_spin_splitting_meV": 0, "valence_spin_splitting_coefficient_α_eV_Å": 0, "conduction_spin_splitting_meV": 0, "conduction_spin_splitting_coefficient_α_eV_Å": 0}, "structure": {"cell": {"a": 8.978}, "sites": [["Cs", "8c", 0.25, 0.25, 0.25], ["Pt", "4a", 0, 0, 0], ["H", "24e", 0.1828, 0, 0]], "relaxed_in": "r²SCAN", "starting_structure": "a calculated one from the Materials Project"}, "ground_state": {"method": "r²SCAN", "program": "dft", "energy_above_hull_meV_per_atom": 0, "magnetic_order": "none"}, "notes_on_the_results": {"notes": ["Without the coupling, neither edge is a threefold level that lies clear of the other bands, so no split-off energy is given."]}, "run_times": {"this_property": ["r²SCAN+SOC single point with band energies (9 atoms, 4×4×4 k-mesh, with a search for the band edges over many further k-points): 5 s on 16 vCPUs (AMD EPYC)."]}}